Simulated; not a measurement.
{"formula": "AgGaSe2", "space_group": "Pmn2_1", "property": "Bader charges", "method": {"name": "r²SCAN+rVV10, with Bader's analysis of the density", "program": "our DFT code", "known_error": "In our tests on over 100 crystals, our DFT code's and VASP's mean charges of an element differed by 0.01 e in the median, and by about 0.3 e at most, in perchlorates, where our DFT code's match a calculation with all the electrons."}, "notes": ["Sites are numbered by element in the order of the structure's list, and are given only where an element's atoms differ by 0.05 e or more.", "A Bader charge is not an oxidation state: in a salt it's usually smaller, and in an alloy it also counts how the atoms share the space.", "Our own script averages the atoms' charges, and gives any maximum of the density on a bond between two like atoms of a non-metal or metalloid to those atoms.", "Electrons between the atoms, as in an electride, count as an atom's unless the density has a maximum there.", "The remaining notes are on the crystal's structure and ground state.", "r²SCAN+rVV10 puts Cu's and Ag's filled d levels too high, so such a compound's gap is typically 0.6 to 1.1 eV too narrow, and can close."], "values": {"mean_charges_e": {"Ag": 0.32, "Ga": 1.05, "Se": -0.68}, "charges_of_unlike_sites_e": {"Se1": -0.73, "Se2": -0.64}, "mean_basin_volumes_Å3": {"Ag": 23.1, "Ga": 15.3, "Se": 30.3}}, "structure": {"cell": {"a": 4.056, "b": 8.348, "c": 5.857}, "sites": [["Ag", "2a", 0, 0.1417, 0], ["Ga", "2a", 0, 0.6294, 0.0336], ["Se", "2a", 0, 0.3902, 0.28], ["Se", "2a", 0, 0.8703, 0.2235]], "relaxed_in": "r²SCAN+rVV10", "starting_structure": "a calculated one from the Alexandria database"}, "ground_state": {"method": "r²SCAN+rVV10", "program": "our DFT code", "energy_above_hull_meV_per_atom": 90, "magnetic_order": "none"}, "notes_on_the_results": {"notes": ["The remaining notes are on the crystal's structure and ground state.", "The crystal lies 90 meV per atom above another structure of this formula, a measured one (COD 1509351) in space group I-42d."]}, "run_times": {"this_property": ["Our DFT code, r²SCAN+rVV10 single point with Bader charges (8 atoms, 432 k-points): 45 s on 4 vCPUs (AMD EPYC)."]}}